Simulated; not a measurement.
{"formula": "Tl2PdBr3F", "space_group": "Amm2", "property": "relaxed structure and formation energy", "method": {"name": "r²SCAN+rVV10", "program": "our DFT code", "known_error": "On crystals of molecules or chains in our tests, it missed measured formation enthalpies by 0.07 eV per atom and volumes by 3% on average. Its competing phases and elements may have used any of our builds. Put on one zero, their energies agreed within 0.13 meV per atom in nine of ten, but about one magnetic run in fifty ended in another state."}, "notes": ["A learned potential took the relaxation's first steps, and DFT finished it. No distortion of lower symmetry was looked for, except any that an order of spins or orbitals brings, so the crystal may be unstable against one.", "The values with spin–orbit coupling rest on a further run, with no atom moved. All the others leave it out. In our tests on six compounds, our DFT code and VASP differed by 0.01 eV per atom on average in the coupling's effect on the formation energy.", "The hull is built from a list of measured and predicted phases of these elements, in the same method. Most of those were relaxed by a learned potential and then loosely by DFT, which in a few left the potential's cell as it was.", "In our tests the cohesive energies of 22 transition metals missed by 0.4 eV per atom on average, and a compound carries its elements' errors in proportion.", "Without spin–orbit coupling, which lowers free atoms of Tl, Pb, Bi and Po, the cohesive energy is too high.", "A label such as Br1 counts that element's sites, in the structure's order.", "Our list of phases has no other structure of this formula, so none was compared."], "caution": "Some of these results are doubtful; see the notes after them.", "structure": {"cell": {"a": 4.049, "b": 8.909, "c": 10.905}, "sites": [["Tl", "4d", 0, 0.2063, 0], ["Pd", "2b", 0.5, 0, 0.247], ["Br", "2b", 0.5, 0, 0.4662], ["Br", "4e", 0.5, 0.225, 0.7448], ["F", "2b", 0.5, 0, 0.0601]], "relaxed_in": "r²SCAN+rVV10", "before_relaxation": {"source": "a calculated one, made by putting other elements into a structure from the Materials Project or the Crystallography Open Database and relaxing it with the learned potential PET-OMat", "space_group": "Amm2", "cell": {"a": 4.172, "b": 9.539, "c": 11.135}, "sites": [["Tl", "4d", 0, 0.2114, 0], ["Pd", "2b", 0.5, 0, 0.2399], ["Br", "2b", 0.5, 0, 0.4564], ["Br", "4e", 0.5, 0.2421, 0.7375], ["F", "2b", 0.5, 0, 0.0541]]}}, "values": {"formation_energy_eV_per_atom": -0.969, "energy_above_hull_meV_per_atom": 21, "cohesive_energy_eV_per_atom": 3.04, "band_gap_eV": 0.79, "gap_is_direct": false, "least_direct_gap_eV": 1.28, "density_g_per_cm3": 6.53, "volume_Å3_per_atom": 28.1, "magnetic_order": "none", "formation_energy_with_spin_orbit_eV_per_atom": -0.916, "band_gap_with_spin_orbit_eV": 0.75, "least_direct_gap_with_spin_orbit_eV": 1.2, "dimensions_of_bonding": 1, "is_polar": true, "nearest_neighbours_Å": {"Pd–F": 2.04, "Pd–Br": 2.39, "Tl–F": 2.81}, "neighbours": {"Tl": "2 F at 2.81 Å (92° apart) and 6 Br (2 at 3.33, 2 at 3.41 and 2 at 3.45 Å) [distorted TlF₂Br₆ cube]", "Pd": "1 F at 2.04 Å and 3 Br (1 at 2.39 and 2 at 2.45 Å) [PdFBr₃ square]", "Br1": "1 Pd at 2.39 Å and 4 Tl at 3.33 Å", "Br2": "1 Pd at 2.45 Å and 4 Tl (2 at 3.41 and 2 at 3.45 Å)", "F": "1 Pd at 2.04 Å and 4 Tl at 2.81 Å"}, "shortest_distances_of_other_pairs_Å": {"Tl–Tl": 3.68, "Tl–Pd": 3.84}, "lowest_mixture_of_other_formulas": [{"formula": "Tl3PdBr5", "space_group": "Pbca", "share_of_atoms": 0.6, "formation_energy_eV_per_atom": -0.781, "structure_is_from": "the Materials Project"}, {"formula": "Tl3F5", "space_group": "Pnma", "share_of_atoms": 0.229, "formation_energy_eV_per_atom": -2.031, "structure_is_from": "Alexandria"}, {"formula": "PdBr2", "space_group": "P2_1/c", "share_of_atoms": 0.143, "formation_energy_eV_per_atom": -0.4, "structure_is_by_analogy": true}, {"formula": "Pd", "share_of_atoms": 0.029}], "energy_above_that_mixture_meV_per_atom": 21}, "notes_on_the_results": {"notes": ["Through its 6 Br and 2 F, Tl shares faces with 2 Tl, edges with 4 Tl and 4 Pd, and corners with 8 Tl. Through its 3 Br and 1 F, Pd shares edges with 8 Tl.", "The strongest bonds, judged by their lengths, form chains, and the shortest contact between those is Tl–Br at 3.33 Å.", "The formation energy is relative to hcp Tl, fcc Pd (ferromagnetic in r²SCAN+rVV10, unlike the real metal; the moments lower that metal by about 10 meV per Pd atom), solid Br₂ and F₂ molecules.", "No moments survive from a start with parallel spins.", "The band gap is indirect, from Γ to the zone-boundary point k = (0, 0, 1). The least direct gap lies at a point near k = (0.09, 0, 1). Here k is in the reciprocal axes of the conventional cell.", "In our tests on compounds of Rh, Ir, Pd, Pt or Au with oxygen or a halogen, so narrow a gap in r²SCAN+rVV10 was typically 45 to 65% narrower than HSE06's, which may itself be too wide."]}, "run_times": {"relaxation_and_ground_state": ["Our DFT code, r²SCAN+rVV10 single point, 3 runs (7 atoms): from 6 s (54 k-points) to 17 s (256 k-points) on 4 vCPUs (Intel Xeon), summing to 37 s.", "Our DFT code, r²SCAN+rVV10 relaxation, 2 runs (7 atoms): 16 s (48 k-points, 7 steps) and 29 s (96 k-points, 5 steps) on 4 vCPUs (Intel Xeon).", "Our DFT code, r²SCAN+rVV10 relaxation (7 atoms, 216 k-points, 2 steps): 7 s on 16 vCPUs (Intel Xeon).", "Our DFT code, r²SCAN+rVV10 single point with band energies (7 atoms, 120 k-points, bands at 113 k-points): 10 s on 16 vCPUs (Intel Xeon).", "Our DFT code, r²SCAN+rVV10 single point with band energies, 2 runs (7 atoms, 120 k-points): 11 s (bands at 7 k-points) and 13 s (bands at 24 k-points) on 4 vCPUs (Intel Xeon).", "Our DFT code, r²SCAN+rVV10+SOC single point with band energies (7 atoms, 54 k-points, bands at 12 k-points): 14 s on 16 vCPUs (Intel Xeon).", "Together these used 15 vCPU-minutes."]}}